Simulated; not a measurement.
{"defect": "a vacancy of O", "place": "7.0 Å from the electrode's outer plane at interface 1, in the monoclinic HfO₂", "stack": "monoclinic HfO₂(010) between TiN(001) electrodes with 3.7 more O per nm²", "series": ["A vacancy of O (4-fold in the interior), in a stack of monoclinic HfO₂(010) between TiN(001) electrodes with 3.7 more O per nm², by its depth"], "model": "The clean cell has 296 atoms and an area of 107 Å², with sides of 10.6 and 10.7 Å. It repeats the electrode and the oxide with no vacuum, so it's a shorted capacitor with two interfaces, whose outer planes of metal are 21.8 Å apart. The electrode is 5 atomic planes of rock-salt TiN(001). It's strained by +2.5% and −3.0% in the plane, to fit the oxide, which has r²SCAN's lattice. The oxide has 4 O atoms beyond its formula for each interface. From interface 1 to 2, its planes of 8 cations have 12, 16, 16, 16, 16, 16, 16 and 12 O atoms before, between and after them. The learned potential PET-MAD annealed its faces from 2200 K, with springs that kept the electrode whole and the layers from mixing. r²SCAN took the lowest of 3 such stacks, tried 14 local disturbances on it (none of the last round lowered it by over 0.06 eV), and relaxed its atoms and period. It is one model, and a real interface has many structures. ", "method": "Plane-wave PAW DFT, with waves that fade out about a cutoff of 510 eV and end at 561, a shifted 2×2×1 k-mesh and 0.2 eV of Gaussian smearing, extrapolated to none. The meta-GGA r²SCAN and the screened hybrid HSE06 each relaxed all the atoms, and the meta-GGA LAK is a single point on r²SCAN's structures. Each functional's last run had a search for lower electronic states, and a free spin unless a note says otherwise. A hybrid gives the oxide the widest gap of these, and is the least suited to the metal. The learned potential PET-MAD relaxed 11 starts at this site. r²SCAN relaxed 2 of the resulting forms and the unrelaxed site, and then the lowest with its ions moved as for a higher and a lower charge. HSE06 began from r²SCAN's lowest, from any near rival of another charge, from the unrelaxed site, and with those moves if a level lay near the Fermi level. Before r²SCAN's lowest form was chosen, another learned potential relaxed 64 distortions of the best so far, which gave no new form to try. The lattice is the clean stack's. Every formation energy includes r²SCAN's step to a 4×4×1 mesh, which is −0.02 eV. The oxide's band edges are its bulk's in the same functional, lined up by the potential at its inner atoms. The cell is neutral, so any charge on the defect comes from the electrodes, whose Fermi level sets it. Every value is for this cell's 9.4 × 10¹³ defects per cm², with no correction to a lone defect. Inside the oxide that density favours smaller charges, lowers a positive defect's levels and raises a negative one's. No value has vibrations or temperature.", "known_errors": "Against 10 measured barriers for electrons, in stacks with stoichiometric interfaces, HSE06 was 1.34 eV off on average (42% of their size), mostly too low. That failed our check, as it did no better between like cases than predicting no change. Against 8 measured barriers for electrons, in stacks with oxidised interfaces, HSE06 was 0.80 eV off on average (25% of their size), mostly too low. That failed our check, as it did no better between like cases than predicting no change. A defect's shift of the barrier had the measured sign in 9 of 9 cases in HSE06, as a median over sites, though 7 of those medians were under 0.1 eV. No formation energy or size of a shift was checked. Where this model's barriers differ from a real gate's, a defect inside the oxide can take another charge there, and its energy differs by about its charge times that. In r²SCAN, doubling the cell's area (at one k-point) lowered the formation energies of charged defects inside the oxide by 0.07 to 0.21 eV in HfO₂ (four cases, averaging 3.5% of their mean size) and by 0.4 to 0.5 eV in SiO₂ (three, 23%). It moved two in amorphous Al₂O₃ by −0.1 and +0.7 eV, the second of which had rebuilt the small cell's glass, and two at an interface by up to 0.06 eV. A harder search, from other random starts, agreed within 0.02 eV in 22 of 23 sampled cases, and lowered one O vacancy in a glass by 1.4 eV (23%). Both used only PET-MAD. Further starts from another learned potential lowered 5 of 50 cases by over 0.1 eV, by a median of 0.4 eV (19%) and up to 4.8, and the method says whether this case had those. No search annealed, so a lower form can still be missed, above all in a glass.", "notes": ["In HSE06 and r²SCAN the bonding also changed over 5 Å from the defect (8 bonds), which is particular to this model, and the bands' shifts include that dipole.", "By a continuum model that is good to about a factor of two, with a charge of +2 its periodic copies raise the formation energy by roughly 0.2 eV, against a lone defect's between the same electrodes."], "conventions": "A formation energy exchanges atoms with O₂ molecules. Edges and peaks count from the Fermi level, and the near atoms' places from the defect, with z rising through the oxide from interface 1 to 2. The barrier runs from the Fermi level to the oxide's conduction edge, and HSE06's is for its own relaxed stack. The bands' shift fades towards a far electrode because the two are shorted. A peak is one in the density of Kohn–Sham states on the oxide's atoms near the defect, between −5 and +2.8 eV, and isn't a charge transition level. An orbital of both spins that lay wholly on those atoms would count as two states. The defect's charge state counts from the clean site, and is inferred from the count of electrons, the spin and the electrode's gain of Bader electrons, where those agree. Other charge states are given if they were found within 0.7 eV in r²SCAN, or 0.35 in HSE06. The electrode's gain is a tenth to four fifths of the charge, since the oxide's polarisation offsets part of it, and its outer layer can take part. The energy of moving this site's O atom elsewhere is the vacancy's formation energy plus that of the O in its new place, in a separate cell with r²SCAN's structure, so the two don't interact. A negative scavenging energy means that the electrode's interior would take it. An O that is added at the interface often takes another's site and pushes that one along it or into the oxide, so its energy depends on this model's structure.", "the_site_in_the_clean_stack_in_r²SCAN": [{"atom": "O169", "bonds_angstrom": ["Hf 2.12", "Hf 2.16", "Hf 2.23", "Hf 2.29"], "bader_charge": -1.39}], "formation_energy_eV": {"HSE06": 6.25, "LAK": 6.5, "r²SCAN": 6.22}, "inferred_charge_state": {"HSE06": "+2", "LAK": "+2", "r²SCAN": "+2"}, "other_charge_states_found_eV_higher": {"HSE06": {"0": 0.2}, "LAK": {"0": 0.17}, "r²SCAN": {"0": 0.51}}, "scavenging_energies_eV": {"on an inner site of the electrode's N, which is pushed towards the interface or into it": {"HSE06": 7.27, "LAK": 7.76, "r²SCAN": 7.14}, "in a vacancy of N that the electrode already has": {"HSE06": 2.44, "LAK": 2.31, "r²SCAN": 1.87}}, "moving_its_O_to_the_nearer_interface_eV": {"HSE06": 4.09, "LAK": 4.22, "r²SCAN": 3.9}, "electron_barrier_of_the_clean_interface_eV": {"HSE06": 1.87, "LAK": 1.81, "r²SCAN": 1.71}, "agreement_of_the_functionals": {"formation_energy": "the same sign in all, with a spread of 0.28 eV, or 4% of its mean size"}, "relaxed_structure": {"HSE06": {"bonds_angstrom": {"Hf159": {"O151": 2.03, "O176": 2.05, "O140": 2.12, "O148": 2.15, "O143": 2.17, "O163": 2.2, "O166": 2.31}, "Hf181": {"O185": 2.01, "O173": 2.02, "O197": 2.03, "O196": 2.13, "O191": 2.15, "O166": 2.23}, "Hf153": {"O138": 1.97, "O161": 2.04, "O143": 2.06, "O165": 2.11, "O149": 2.19, "O147": 2.2}, "Hf179": {"O187": 1.99, "O163": 2.0, "O175": 2.08, "O191": 2.09, "O165": 2.14, "O195": 2.27}}, "distances_across_the_vacancy_angstrom": {"Hf159–Hf179": {"now": 3.87, "clean": 3.41}, "Hf153–Hf179": {"now": 3.64, "clean": 3.42}, "Hf159–Hf181": {"now": 3.9, "clean": 3.44}, "Hf159–Hf153": {"now": 4.02, "clean": 3.49}, "Hf181–Hf179": {"now": 3.88, "clean": 3.57}, "Hf181–Hf153": {"now": 4.32, "clean": 4.06}}, "new_bonds_between_host_atoms_angstrom": {"N21–Hf278": 2.67, "N98–Hf131": 2.56, "N99–Hf132": 2.45, "N116–Hf130": 2.5, "O122–Hf131": 2.31, "O126–Hf130": 2.34, "Hf132–O290": 2.25, "O140–Hf159": 2.12}, "broken_bonds_angstrom": {"Hf131–O143": 3.72, "Hf132–O140": 3.13, "O258–Hf278": 2.97}, "largest_move_of_a_host_atom_angstrom": {"within 5 Å": 0.86, "beyond": 0.69}, "near_atoms_angstrom": {"O143": [0.22, -0.11, -2.08], "O191": [-0.13, -0.36, 2.13], "Hf181": [1.44, 0.98, 1.53], "O163": [-0.31, -2.27, -0.43], "Hf179": [-1.46, -1.54, 1.03], "Hf153": [-1.5, 0.93, -1.63], "O165": [-2.53, -0.07, -0.09], "O166": [2.63, -0.01, -0.07], "Hf159": [1.58, -1.63, -1.35], "O161": [-1.21, 2.42, -0.26], "O173": [1.41, 2.54, 0.25], "O176": [2.23, -2.47, 0.4], "O149": [-0.1, 2.28, -2.66], "O197": [0.38, 1.96, 2.97], "O196": [2.54, -0.47, 2.65], "O186": [-2.33, 1.94, 2.23], "O148": [2.7, -0.38, -2.69], "O195": [-2.77, -0.53, 2.59], "O147": [-2.82, -0.48, -2.67], "O175": [-3.07, -2.57, 0.2], "O151": [0.75, -2.93, -2.67], "O187": [-1.49, -3.14, 2.21], "O185": [3.03, 2.0, 2.23], "O138": [-2.6, 2.04, -2.83], "O140": [3.21, -2.77, -2.11]}}, "r²SCAN": {"bonds_angstrom": {"Hf159": {"O151": 2.03, "O176": 2.04, "O140": 2.12, "O148": 2.15, "O143": 2.16, "O163": 2.2, "O166": 2.31}, "Hf181": {"O185": 2.01, "O173": 2.02, "O197": 2.03, "O196": 2.13, "O191": 2.16, "O166": 2.22}, "Hf153": {"O138": 1.97, "O161": 2.04, "O143": 2.06, "O165": 2.1, "O149": 2.19, "O147": 2.19}, "Hf179": {"O187": 1.98, "O163": 1.99, "O175": 2.08, "O191": 2.09, "O165": 2.14, "O195": 2.27}}, "distances_across_the_vacancy_angstrom": {"Hf153–Hf179": {"now": 3.61, "clean": 3.41}, "Hf159–Hf179": {"now": 3.87, "clean": 3.41}, "Hf159–Hf181": {"now": 3.89, "clean": 3.43}, "Hf159–Hf153": {"now": 4.01, "clean": 3.48}, "Hf181–Hf179": {"now": 3.87, "clean": 3.57}, "Hf181–Hf153": {"now": 4.28, "clean": 4.05}}, "new_bonds_between_host_atoms_angstrom": {"N21–Hf278": 2.65, "N98–Hf131": 2.57, "N99–Hf132": 2.45, "N116–Hf130": 2.62, "O122–Hf131": 2.31, "O126–Hf130": 2.4, "Hf132–O290": 2.25, "O140–Hf159": 2.12}, "broken_bonds_angstrom": {"Hf131–O143": 3.67, "Hf132–O140": 3.14, "O258–Hf278": 3.04}, "largest_move_of_a_host_atom_angstrom": {"within 5 Å": 0.85, "beyond": 0.66}}}, "other_minima_without_the_electronic_search": {"HSE06": [{"eV_higher": 0.2}], "r²SCAN": [{"eV_higher": 0.51}]}, "electrons": {"HSE06": {"oxide_edges_nearest_the_defect_in_the_clean_stack_eV": {"valence": -3.81, "conduction": 1.87}, "those_edges_as_the_layer_of_defects_shifts_them_eV": {"valence": -4.02, "conduction": 1.66}, "peaks_that_it_adds_in_that_gap": [{"eV": 1.64, "state": "empty", "states_on_the_near_atoms": 1.4, "mostly_on": ["Hf181", "O191"]}], "bader_electrons_gained_by_the_electrode": 1.15, "bader_charges": {"Hf159": 2.77, "Hf181": 2.73, "Hf153": 2.72, "Hf179": 2.74}, "their_changes_from_the_clean_stack": {"Hf159": 0.0, "Hf181": -0.04, "Hf153": -0.04, "Hf179": -0.02}, "spin_on_the_near_atoms_muB": 0.0, "shift_of_the_oxide's_bands_eV_by_distance_from_that_interface": {"4 Å": -0.07, "8 Å": -0.21, "12 Å": -0.18, "15 Å": -0.09, "18 Å": 0.01}}, "LAK": {"oxide_edges_nearest_the_defect_in_the_clean_stack_eV": {"valence": -2.99, "conduction": 1.81}, "those_edges_as_the_layer_of_defects_shifts_them_eV": {"valence": -3.28, "conduction": 1.53}, "peaks_that_it_adds_in_that_gap": [{"eV": 1.37, "state": "empty", "states_on_the_near_atoms": 1.5, "mostly_on": ["Hf181", "O191"]}], "bader_electrons_gained_by_the_electrode": 1.11, "bader_charges": {"Hf159": 2.77, "Hf181": 2.74, "Hf153": 2.72, "Hf179": 2.75}, "their_changes_from_the_clean_stack": {"Hf159": 0.0, "Hf181": -0.04, "Hf153": -0.05, "Hf179": -0.03}, "spin_on_the_near_atoms_muB": 0.0, "shift_of_the_oxide's_bands_eV_by_distance_from_that_interface": {"4 Å": -0.12, "8 Å": -0.26, "12 Å": -0.21, "15 Å": -0.11, "18 Å": -0.02}}, "r²SCAN": {"oxide_edges_nearest_the_defect_in_the_clean_stack_eV": {"valence": -2.87, "conduction": 1.71}, "those_edges_as_the_layer_of_defects_shifts_them_eV": {"valence": -3.15, "conduction": 1.44}, "peaks_that_it_adds_in_that_gap": "none found", "bader_electrons_gained_by_the_electrode": 1.09, "bader_charges": {"Hf159": 2.72, "Hf181": 2.69, "Hf153": 2.67, "Hf179": 2.7}, "their_changes_from_the_clean_stack": {"Hf159": 0.0, "Hf181": -0.04, "Hf153": -0.05, "Hf179": -0.02}, "spin_on_the_near_atoms_muB": 0.0, "shift_of_the_oxide's_bands_eV_by_distance_from_that_interface": {"4 Å": -0.11, "8 Å": -0.25, "12 Å": -0.2, "15 Å": -0.1, "18 Å": -0.02}}}, "run_times": ["search of the defect's forms with the learned potential PET-MAD, 5 runs (295 to 297 atoms): 111 to 661 s each on 16 vCPUs (AMD EPYC).", "relaxation with r²SCAN, 19 runs (295 to 297 atoms): 136 to 667 s each on 16 vCPUs (AMD EPYC).", "single point with r²SCAN, 10 runs (295 to 297 atoms): 256 to 1,162 s each on 32 vCPUs (AMD EPYC).", "relaxation with r²SCAN, 3 runs (295 atoms): 478 to 4,166 s each on 32 vCPUs (AMD EPYC, Intel Xeon).", "relaxation with r²SCAN, 3 runs (295 to 296 atoms): 24 to 59 s each on one H100.", "relaxations with a learned potential, and not DFT, 5 runs (295 to 297 atoms): 9 to 16 s each on one shared H100.", "single point with r²SCAN, 3 runs (295 atoms): 20 to 43 s each on one H100.", "single point with HSE06, 4 runs (295 to 296 atoms): 187 to 417 s each on one H100.", "relaxation with HSE06, 5 runs (295 to 296 atoms): 43 to 66 s each on one H100.", "single point with HSE06, 4 runs (295 to 297 atoms): 195 to 423 s each on one H200.", "single point with LAK, 5 runs (295 to 297 atoms): 731 to 1,495 s each on 32 vCPUs (AMD EPYC).", "single point with LAK, 2 runs (295 atoms): 45 to 47 s each on one H100.", "survey of an interstitial's places with the learned potential PET-MAD, 2 runs (297 atoms): 100 to 239 s each on 16 vCPUs (AMD EPYC).", "single point with PBEsol, 5 runs (295 to 297 atoms): 467 to 866 s each on 32 vCPUs (AMD EPYC)."]}